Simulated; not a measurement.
{"formula": "Ni2SnTe2", "space_group": "P6_3/mmc", "property": "band gap", "method": {"name": "HSE06, without phonons or spin–orbit coupling", "program": "dft", "known_error": "In our tests HSE06 closed several narrow gaps, of up to 0.3 eV, and an optical one of 0.75 eV. A zero can also be false where the real crystal has a lower symmetry."}, "notes": ["The calculation keeps the crystal's symmetry, so it could miss a gap that needs orbitals or charges to order, or atoms to pair."], "values": {"band_gap_eV": 0.0, "band_gap_with_spin_orbit_eV": null}, "structure": {"cell": {"a": 3.866, "c": 15.957}, "sites": [["Ni", "4e", 0, 0, 0.1665], ["Sn", "2c", "1/3", "2/3", 0.25], ["Te", "4f", "1/3", "2/3", 0.5909]], "relaxed_in": "r²SCAN+rVV10", "starting_structure": "a calculated one, made by putting other elements into a structure from the Materials Project or the Crystallography Open Database and relaxing it with the learned potential PET-OMat"}, "ground_state": {"method": "r²SCAN+rVV10", "program": "dft", "energy_above_hull_meV_per_atom": 0, "band_gap_eV": 0.0, "band_gap_with_spin_orbit_eV": 0.0, "magnetic_order": "none"}, "notes_on_the_results": {"notes": ["HSE06 with spin–orbit coupling wasn't run, since so plain a metal would have no gap with it either."]}, "run_times": {"this_property": ["HSE06 single point with band energies (10 atoms, 98 k-points, bands at 7 k-points): 1.8 min on 16 vCPUs (AMD EPYC).", "HSE06 single point (10 atoms, 98 k-points): 27 s on 16 vCPUs (AMD EPYC).", "Together these used 36 vCPU-minutes."]}}